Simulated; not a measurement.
{"material": "amorphous SiO₂/largely crystalline HfO₂ with an oxide layer of 50% Ba and 50% Mg, at 10.9×10¹⁴ cations/cm²", "family": "thinner and thicker dipole layers between amorphous silica and largely crystalline hafnia", "design": {"dopant": "Ba", "codopant": "Mg", "share": 50, "cations": 12}, "added_cations_1e14_per_cm2": {"Ba": 5.44, "Mg": 5.44}, "method": "Learned potentials made this structure. NEP89 quenched the two films, and PET-MAD relaxed them, and then, with every mass set to 25 u, melted the middle of the stack at 5000 K, held it at 3200 K for 4.5 ps, cooled it to 1400 K in 9 ps and then to 100 K, and relaxed it. r²SCAN at 500 eV (PAW, Γ point, dipole correction) then relaxed it for up to 12 steps, towards 0.12 eV/Å. Atoms tagged 0 stayed where the potentials put them, and those tagged 2 moved as one body. The undoped stacks' and crystalline oxides' values were calculated beforehand in the DFT code, with the same PAW files. A threshold shift is the vacuum step of a blank, which is the same stack with a layer of HfO₂, less this stack's. The blank's layer has as many cations as this one. What HSE06 adds to the blank is taken from a blank with eight. No cell was tested for whether bonds still join the silica to the hafnia.", "check_against_measurements": "At this dose the method failed its check. With La, Al and Y, mean shifts from the blank were 0.37 V off, where predicting no shift gives 0.29, though the three came out in the measured order. From the stack with no layer, which wasn't the check's zero, they were 0.20 V off. The measured values were interpolated or scaled from other doses, and the other elements and quantities are unchecked at this one. No measured shift was compared for Ba. Measured with Mg alone, in other stacks: −0.2 V (Ritzenthaler et al., ICICDT 2015) and −0.5 V (Sato et al., VLSI Symposium 2008), both at unknown doses.", "limits": "There is no silicon channel, gate metal or fixed charge, and the layer was put at the interface by hand. The potentials have no explicit long-range electrostatics. PET-MAD's energies favour large dipoles more than r²SCAN's do, so it probably exaggerates differences between layers. The slab's free faces can set its gap. The melt's height is fixed by an assumed volume for each oxide, which the added thickness mostly repeats.", "note": "This is one small glass. Its step scatters from glass to glass by 0.6 to 1.2 V, depending on the layer, so only the mean of many is a prediction. A state's shares are as the DFT code divides it among the atoms, and another division would give other shares.", "zero_of_the_shifts": "The blank only adds HfO₂ to HfO₂, which should shift nothing, yet its vacuum step lies 0.41 ± 0.05 V from that of the stack with no layer, for an unknown cause. So the zero of these shifts is unsure by about that much, and those from the blank were mostly more negative than the measured ones.", "threshold_shift_of_all_cells_V": {"mean": -1.386, "standard_error": 0.094, "cells": 127, "mean_from_the_stack_with_no_layer": -0.976}, "r2SCAN": {"vacuum_step_hafnia_less_silica_eV": -0.518, "slab_gap_eV": 3.866, "highest_filled_state_shares": {"O": 0.95, "Si": 0.0, "Hf": 0.04, "Ba": 0.0, "Mg": 0.0}, "lowest_empty_state_shares": {"O": 0.55, "Si": 0.05, "Hf": 0.02, "Ba": 0.25, "Mg": 0.13}, "threshold_shift_V": -0.594, "largest_force_left_eV_per_angstrom": 0.055, "dopants": {"Ba": {"effective_coordination_number": 5.66, "oxygen_bond_angstrom": 2.692, "share_of_its_oxygens_on_Si": 0.57, "share_of_its_oxygens_on_Hf": 0.48}, "Mg": {"effective_coordination_number": 3.98, "oxygen_bond_angstrom": 1.992, "share_of_its_oxygens_on_Si": 0.57, "share_of_its_oxygens_on_Hf": 0.43}}, "Si_O_Si_bridges": 40, "oxygens_on_one_Si": 16, "O_O_bonds": 0}, "structure_from_the_learned_potentials": {"cell_angstrom": [10.5, 10.5, 30.0], "elements": "O O O Si O Si Si Si O O O O O O Si O Si Si O O O O O O Si O Si O O Si Si Si O Si O O O Si Si O O O O O O O O Si O O O Si O Si O O O O O O Si O Si O Si O Si O Si O Si O O O O O O O Hf O O O O O O Hf Hf Hf O Hf O Hf O O Hf O O O O O O O O O O Hf O O Hf O O O O Hf O Hf Hf O O O O Hf O Hf O O Hf O O O Hf Hf O O Hf Hf Hf Hf O Hf Hf O O Hf O Ba Mg O O Mg O O Mg O O Mg Ba O Mg O Mg Ba Ba O Ba O Ba O", "tags": "101000111111111001111000110001010101111100111011101011100000001001110000112112112122122211111222121211211222112211112222212112211111212222212221111111111111111111111111", "positions_angstrom": [[4.822, 7.7, 11.438], [4.009, 0.845, 5.738], [7.354, 2.942, 15.754], [4.506, 9.771, 5.853], [3.148, 3.468, 6.205], [2.521, 4.906, 6.802], [3.336, 4.847, 9.737], [9.403, 2.961, 9.228], [5.061, 10.14, 12.279], [9.844, 6.153, 10.836], [0.416, 2.838, 9.622], [9.397, 10.091, 13.685], [1.968, 5.387, 10.442], [8.509, 7.906, 12.43], [5.993, 6.491, 17.346], [4.399, 2.02, 8.098], [7.486, 9.611, 6.044], [4.149, 1.866, 9.715], [2.836, 1.745, 12.55], [3.145, 0.664, 10.187], [7.55, 10.411, 11.824], [7.993, 0.663, 5.903], [10.472, 0.589, 6.287], [8.596, 8.468, 5.63], [6.085, 0.17, 11.124], [7.138, 6.575, 10.723], [9.773, 7.464, 6.186], [3.448, 8.718, 5.142], [9.188, 4.302, 8.315], [2.352, 0.477, 11.639], [3.411, 1.947, 6.8], [8.621, 7.227, 10.956], [0.634, 7.739, 5.296], [6.733, 2.6, 14.283], [2.069, 1.305, 7.459], [2.639, 9.418, 12.16], [1.25, 6.75, 12.529], [8.088, 9.383, 13.068], [0.942, 6.571, 10.977], [8.464, 3.12, 10.618], [2.666, 6.396, 6.094], [0.243, 10.16, 8.683], [8.996, 8.459, 9.951], [3.372, 3.261, 10.167], [5.733, 3.752, 13.696], [9.349, 5.873, 6.113], [5.935, 9.749, 9.815], [4.16, 8.806, 12.44], [1.061, 7.894, 10.003], [8.902, 1.745, 8.181], [5.544, 1.632, 10.591], [9.834, 4.478, 6.827], [4.727, 5.45, 10.318], [8.7, 3.54, 12.195], [0.786, 0.715, 11.528], [1.863, 9.152, 6.982], [10.144, 7.732, 7.763], [6.03, 9.548, 5.271], [9.42, 3.087, 6.021], [0.948, 4.583, 6.976], [9.185, 1.55, 6.581], [3.348, 5.159, 8.159], [5.594, 6.809, 10.285], [7.209, 9.273, 7.607], [2.166, 7.961, 5.867], [7.952, 2.337, 13.14], [10.386, 8.614, 9.096], [8.314, 4.937, 12.849], [1.078, 0.036, 7.343], [4.611, 9.432, 7.45], [5.838, 8.989, 8.405], [5.655, 7.423, 8.794], [8.307, 0.839, 20.768], [3.594, 6.087, 19.368], [1.68, 4.332, 24.806], [4.457, 1.099, 17.352], [8.385, 7.799, 21.077], [4.119, 0.823, 24.856], [9.777, 0.746, 19.341], [8.381, 4.302, 20.822], [1.715, 2.585, 22.849], [3.037, 4.177, 20.933], [1.679, 0.832, 24.802], [6.932, 7.826, 24.807], [0.57, 0.769, 21.183], [5.557, 4.326, 23.333], [0.308, 4.329, 23.33], [8.225, 6.075, 24.43], [9.729, 0.884, 17.288], [7.164, 2.641, 20.633], [5.96, 9.577, 19.147], [2.088, 6.03, 20.76], [5.84, 7.822, 21.166], [4.122, 4.325, 24.857], [5.556, 0.824, 23.334], [9.37, 0.828, 24.858], [3.074, 1.065, 20.49], [1.717, 9.577, 22.848], [8.549, 2.647, 18.995], [9.372, 4.327, 24.856], [8.676, 9.39, 19.115], [0.602, 7.841, 21.238], [9.688, 2.58, 23.04], [3.423, 9.524, 19.139], [10.146, 4.095, 17.192], [8.223, 9.575, 24.432], [9.693, 9.58, 23.043], [4.44, 2.575, 23.043], [7.258, 9.554, 20.714], [3.432, 3.12, 15.449], [6.967, 6.077, 22.847], [9.691, 6.077, 23.037], [0.828, 6.176, 19.152], [4.831, 3.073, 16.833], [3.073, 7.884, 21.009], [9.881, 4.358, 19.267], [8.222, 2.577, 24.433], [4.442, 9.574, 23.04], [6.968, 9.571, 22.85], [6.931, 4.329, 24.803], [1.681, 7.826, 24.8], [4.722, 0.704, 19.338], [1.718, 6.074, 22.844], [9.874, 7.794, 19.69], [0.648, 9.518, 19.178], [4.442, 6.075, 23.04], [0.306, 0.83, 23.333], [5.821, 0.796, 21.15], [0.521, 4.371, 21.11], [5.889, 4.41, 21.149], [1.996, 9.63, 20.674], [1.824, 2.624, 20.817], [9.373, 7.825, 24.853], [4.694, 7.531, 17.384], [0.309, 7.826, 23.328], [5.56, 7.824, 23.333], [2.973, 6.074, 24.429], [2.972, 2.576, 24.432], [4.122, 7.824, 24.857], [7.301, 6.03, 20.72], [2.973, 9.573, 24.431], [6.965, 2.575, 22.85], [6.929, 0.826, 24.803], [4.562, 7.868, 19.548], [7.151, 7.109, 16.423], [9.258, 8.975, 16.182], [4.52, 4.302, 19.676], [7.076, 8.987, 14.225], [3.433, 3.572, 18.1], [4.169, 2.488, 13.747], [0.861, 7.465, 15.394], [5.447, 5.062, 16.771], [1.855, 7.988, 13.834], [0.642, 2.48, 19.214], [10.269, 3.141, 12.566], [9.738, 1.126, 12.598], [1.69, 1.898, 16.956], [6.204, 6.353, 18.991], [1.268, 2.798, 11.277], [5.676, 1.387, 14.524], [8.773, 2.627, 17.028], [5.282, 9.629, 15.854], [10.238, 5.304, 14.53], [3.924, 8.149, 13.89], [6.321, 6.221, 13.908], [8.805, 6.132, 19.169], [2.49, 5.945, 17.066], [5.73, 2.604, 19.15]]}, "structure_after_r2SCAN": {"cell_angstrom": [10.5, 10.5, 30.0], "elements": "O O O Si O Si Si Si O O O O O O Si O Si Si O O O O O O Si O Si O O Si Si Si O Si O O O Si Si O O O O O O O O Si O O O Si O Si O O O O O O Si O Si O Si O Si O Si O Si O O O O O O O Hf O O O O O O Hf Hf Hf O Hf O Hf O O Hf O O O O O O O O O O Hf O O Hf O O O O Hf O Hf Hf O O O O Hf O Hf O O Hf O O O Hf Hf O O Hf Hf Hf Hf O Hf Hf O O Hf O Ba Mg O O Mg O O Mg O O Mg Ba O Mg O Mg Ba Ba O Ba O Ba O", "tags": "101000111111111001111000110001010101111100111011101011100000001001110000112112112122122211111222121211211222112211112222212112211111212222212221111111111111111111111111", "positions_angstrom": [[4.806, 7.642, 11.362], [4.009, 0.845, 5.738], [7.334, 3.05, 15.548], [4.506, 9.771, 5.853], [3.148, 3.468, 6.205], [2.521, 4.906, 6.802], [3.365, 4.846, 9.731], [9.474, 2.958, 9.196], [5.089, 10.058, 12.243], [9.888, 6.163, 10.746], [0.511, 2.851, 9.496], [9.528, 10.144, 13.447], [2.031, 5.41, 10.464], [8.508, 7.926, 12.393], [6.49, 6.682, 16.927], [4.399, 2.02, 8.098], [7.486, 9.611, 6.044], [4.17, 1.864, 9.7], [2.927, 1.708, 12.469], [3.19, 0.635, 10.104], [7.572, 10.46, 11.739], [7.993, 0.663, 5.903], [10.472, 0.589, 6.287], [8.596, 8.468, 5.63], [6.087, 0.178, 11.11], [7.167, 6.569, 10.7], [9.773, 7.464, 6.186], [3.448, 8.718, 5.142], [9.188, 4.302, 8.315], [2.387, 0.483, 11.544], [3.411, 1.947, 6.8], [8.657, 7.214, 10.935], [0.634, 7.739, 5.296], [6.886, 2.716, 13.998], [2.069, 1.305, 7.459], [2.645, 9.418, 12.058], [1.233, 6.848, 12.486], [8.159, 9.455, 12.965], [0.972, 6.598, 10.947], [8.613, 3.133, 10.609], [2.666, 6.396, 6.094], [0.243, 10.16, 8.683], [9.016, 8.468, 9.947], [3.378, 3.257, 10.164], [5.975, 3.88, 13.326], [9.349, 5.873, 6.113], [5.914, 9.775, 9.792], [4.144, 8.756, 12.34], [1.108, 7.9, 9.946], [8.902, 1.745, 8.181], [5.539, 1.651, 10.611], [9.834, 4.478, 6.827], [4.796, 5.384, 10.269], [8.945, 3.676, 12.143], [0.842, 0.763, 11.393], [1.863, 9.152, 6.982], [10.144, 7.732, 7.763], [6.03, 9.548, 5.271], [9.42, 3.087, 6.021], [0.948, 4.583, 6.976], [9.185, 1.55, 6.581], [3.348, 5.159, 8.159], [5.627, 6.764, 10.25], [7.209, 9.273, 7.607], [2.166, 7.961, 5.867], [8.229, 2.44, 13.069], [10.399, 8.616, 9.089], [8.49, 5.062, 12.75], [1.078, 0.036, 7.343], [4.611, 9.432, 7.45], [5.838, 8.989, 8.405], [5.655, 7.423, 8.794], [8.753, 1.187, 20.36], [4.008, 6.484, 18.848], [2.142, 4.696, 24.326], [4.714, 1.446, 16.931], [8.855, 8.159, 20.618], [4.581, 1.187, 24.376], [10.209, 1.121, 18.945], [8.832, 4.648, 20.398], [2.177, 2.949, 22.369], [3.504, 4.577, 20.489], [2.141, 1.196, 24.322], [7.393, 8.19, 24.326], [1.026, 1.142, 20.704], [6.018, 4.69, 22.852], [0.77, 4.692, 22.85], [8.686, 6.439, 23.95], [10.042, 1.254, 16.879], [7.552, 2.988, 20.186], [6.405, 9.955, 18.678], [2.532, 6.405, 20.274], [6.311, 8.168, 20.666], [4.583, 4.689, 24.376], [6.018, 1.188, 22.853], [9.831, 1.192, 24.378], [3.512, 1.4, 20.041], [2.179, 9.94, 22.368], [8.93, 2.98, 18.614], [9.834, 4.691, 24.376], [9.108, 9.756, 18.686], [1.079, 8.188, 20.749], [10.15, 2.944, 22.56], [3.866, 9.851, 18.634], [10.372, 4.363, 16.768], [8.685, 9.938, 23.952], [10.155, 9.944, 22.562], [4.902, 2.938, 22.563], [7.707, 9.911, 20.252], [3.752, 3.482, 15.031], [7.428, 6.441, 22.367], [10.153, 6.441, 22.557], [1.25, 6.498, 18.674], [5.119, 3.388, 16.451], [3.55, 8.252, 20.532], [10.276, 4.692, 18.861], [8.684, 2.941, 23.953], [4.903, 9.938, 22.56], [7.429, 9.935, 22.369], [7.393, 4.693, 24.323], [2.143, 8.189, 24.32], [5.135, 1.056, 18.876], [2.179, 6.437, 22.364], [10.331, 8.143, 19.231], [1.08, 9.888, 18.72], [4.903, 6.438, 22.56], [0.767, 1.194, 22.853], [6.262, 1.177, 20.674], [0.981, 4.726, 20.639], [6.338, 4.748, 20.688], [2.446, 9.99, 20.19], [2.308, 3.015, 20.328], [9.835, 8.189, 24.372], [5.349, 7.879, 16.91], [0.77, 8.19, 22.848], [6.021, 8.188, 22.853], [3.434, 6.438, 23.948], [3.433, 2.94, 23.951], [4.583, 8.188, 24.376], [7.769, 6.376, 20.272], [3.434, 9.937, 23.95], [7.427, 2.939, 22.37], [7.39, 1.189, 24.323], [5.028, 8.226, 19.073], [7.796, 6.963, 16.039], [9.372, 9.404, 15.996], [4.968, 4.718, 19.204], [7.182, 9.153, 14.175], [3.736, 3.939, 17.727], [4.363, 2.676, 13.368], [0.97, 7.906, 15.327], [5.72, 5.382, 16.303], [1.801, 8.219, 13.655], [1.05, 2.855, 18.762], [10.489, 3.239, 12.457], [9.801, 1.226, 12.418], [1.869, 2.415, 16.396], [6.615, 6.504, 18.562], [1.386, 2.852, 11.154], [5.844, 1.492, 14.032], [8.958, 2.903, 16.671], [5.152, 9.969, 15.423], [9.974, 5.905, 14.744], [3.894, 8.117, 13.787], [6.382, 6.326, 13.694], [9.234, 6.488, 18.724], [2.931, 6.334, 16.568], [6.115, 2.959, 18.659]]}, "run_times": ["melt and quench of 2 cells with the learned potential PET-MAD, 64 runs (168 atoms): 2,081 to 5,093 s each on 4 vCPUs (AMD EPYC, Intel Xeon).", "r²SCAN relaxation, 127 runs (168 atoms): 87 to 958 s each on 16 vCPUs (AMD EPYC, Intel Xeon).", "HSE06 single point, 4 runs (168 atoms): 447 to 773 s each on 16 vCPUs (AMD EPYC, Intel Xeon)."]}